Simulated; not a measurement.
{"formula": "Sr2InRhO6", "space_group": "Fm-3m", "property": "optical response and colour of a metal", "method": {"name": "r²SCAN", "program": "dft", "known_error": "In our tests on 21 metals, its reflectance near 633 nm missed the measured one by 4 percentage points in the median, but by 19 to 28 in copper, TiN and AuAl₂, and in an earlier test by 38 in VN."}, "notes": ["The spectrum is that of independent particles, without local fields or spin–orbit coupling. The free electrons' damping isn't calculated, but taken as 0.1 eV. The transitions between bands are smeared by 0.1 eV, and their lifetimes, which would smooth peaks and dips, are left out.", "A reflectance is a flat surface's at normal incidence, and the colour is that of its mirror reflection in daylight. They and ε are means over polarisations. The film is free-standing and has that mean ε, and the sunlight is AM1.5G. The sphere is far smaller than the wavelength, and a value for a range is a mean over photon energy. The dip is the lowest clear local minimum from 390 to 750 nm, and its place is only rough.", "These are the figures of the magnetic order that is given, and can change much with that order. The plasma energy and colour can be far off if the moments are false.", "The lowest plasmon is taken as the first energy at which ε₁ rises through zero with an ε₂ under 2, or under 5 if that zero is sharp. The strongest peak of energy loss can lie far higher.", "The remaining notes are on the crystal's structure and ground state.", "Without a U, r²SCAN can turn an insulating oxide or halide with moments into a metal.", "r²SCAN can give a metal moments that are too large, or that the real one lacks, and can choose the wrong order."], "caution": "The crystal's structure or ground state is in some doubt; see the notes after the results.", "structure": {"cell": {"a": 8.062}, "sites": [["Sr", "8c", 0.25, 0.25, 0.25], ["In", "4a", 0, 0, 0], ["Rh", "4b", 0.5, 0.5, 0.5], ["O", "24e", 0.2598, 0, 0]], "relaxed_in": "r²SCAN", "starting_structure": "a calculated one from the Alexandria database"}, "values": {"unscreened_plasma_energy_of_free_electrons_eV": 1.43, "lowest_plasmon_eV": 0.79, "interband_onset_eV": null, "width_of_clear_window_above_plasmon_eV": 0.35, "reflectance_percent": {"450 nm": 15, "550 nm": 13, "633 nm": 15, "650 nm": 16}, "permittivity_at_633_nm": {"ε1": 3.3, "ε2": 2.6}, "dip_in_reflectance": {"wavelength_nm": 580, "reflectance_percent": 13}, "interband_ε2": {"0.5 eV": 1.5, "0.75 eV": 0.19, "1 eV": 0.39, "1.25 eV": 2.8, "1.5 eV": 3.8, "2 eV": 2.4, "3 eV": 1.3, "5 eV": 3.8}, "colour_CIELAB": {"L*": 43, "a*": 2, "b*": -3, "C*": 4}, "sunlight_absorbed_by_an_opaque_piece_percent": 79, "daylight_through_a_10_nm_film_percent": 81, "absorption_of_a_small_sphere_in_water_um2_per_um3": {"400 to 700 nm": 7.2, "700 to 1350 nm": 5.5}, "mean_interband_ε2_from_800_to_2500_nm": 1.6}, "ground_state": {"method": "r²SCAN", "program": "dft", "energy_above_hull_meV_per_atom": 37, "magnetic_order": "ferromagnetic"}, "notes_on_the_results": {"notes": ["With the transitions between bands, the lowest plasmon lies at 0.79 eV, where the mean ε₁ rises through zero and ε₂, with the free electrons' part, is 0.57.", "Up to 8 eV, the mean ε₂ of the transitions between bands has local peaks of 4.5 at 1.4 eV and 5.5 at 4.3 eV. It is already over 1 at 0.3 eV, the lowest energy that is looked at, so no onset is given. But it falls under 1 higher up. Counting only energies below 5 eV, it stays there longest from 0.55 eV, and that stretch ends at 1.14 eV. It stays under 1 from the plasmon up to 1.14 eV, which is a clear window of 0.35 eV.", "Between 0.5 and 5 eV, a small sphere of it in water absorbs with its most prominent peak at 0.67 eV, where its cross-section for each volume is 68 μm² per μm³ and ε is −3.3 + 1.0i. The sphere's plasmon needs ε₁ near −3.5 and a small ε₂.", "The remaining notes are on the crystal's structure and ground state.", "The Rh ions lie on a symmetry axis and, by a rough count from the net moment, may have their d level partly filled. Uniform strains that split it led to no clearly lower state, but no run started from a Jahn–Teller distortion that alternates from ion to ion. So r²SCAN could have missed a gap that needs such a distortion, or an order of the orbitals or charges.", "The ground state leaves out spin–orbit coupling, which is strong on Rh, and can change or remove the moments, and with them the order and any gap."]}, "run_times": {"this_property": ["r²SCAN single point with independent-particle optics (10 atoms, 1,024 k-points, 101 bands, k·p interpolation between the k-points, spin-polarised): 72 s on 4 vCPUs (Intel Xeon)."]}}